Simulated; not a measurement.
{"formula": "Ca5(PO4)3F", "space_group": "P6_3/m", "property": "the elastic constants, and the bulk, shear and Young's moduli", "method": {"name": "small strains, starting from the crystal as relaxed in BEEF-vdW", "program": "VASP 6.6.1", "run_in": "BEEF-vdW", "as_run": ["VASP strained the relaxed crystal, in BEEF-vdW."], "in_general": "The cell is strained slightly along each independent direction, its atoms are relaxed, and the elastic constants are read from the stresses, in the ground state's own method and magnetic order. The moduli are Hill's means for a dense polycrystal at 0 K. They say how a perfect crystal gives at first, and nothing of when it yields or breaks. Our DFT code, VASP or ABINIT gives the forces and stresses, and our own scripts fit the constants to them. Outside our DFT code they also relax the atoms, and they correct VASP's stress for its cutoff."}, "notes": ["VASP strained the relaxed crystal, in BEEF-vdW."], "values": {"bulk_modulus_in_GPa": 78, "shear_modulus_in_GPa": 40, "Young's_modulus_in_GPa": 102}, "structure": {"cell": {"a": 9.541, "c": 6.933}, "sites": [["Ca", "4f", "1/3", "2/3", 0.0011], ["Ca", "6h", 0.0004, 0.2462, 0.25], ["P", "6h", 0.3986, 0.3698, 0.25], ["O", "6h", 0.1561, 0.6697, 0.25], ["O", "6h", 0.5351, 0.1224, 0.25], ["O", "12i", 0.083, 0.3412, 0.5703], ["F", "2a", 0, 0, 0.25]], "relaxed_in": "BEEF-vdW", "starting_structure": "a measured one from the Crystallography Open Database"}, "notes_on_the_results": {"notes": ["Elastic constants in GPa (atoms relaxed under strains of about 1%, x along a and y in the plane of a and b): C₁₁ = 126, C₁₂ = 35.6, C₁₃ = 57.2, C₃₃ = 159, C₄₄ = 34.9.", "A polycrystal, by Hill's mean: bulk modulus 77.7 GPa, shear modulus 40.0 GPa, Young's modulus 102 GPa, Poisson's ratio 0.28."]}, "run_times": {"this_calculation": ["The learned potential PET-OMat, finite-difference Hessian to precondition DFT's relaxation, 5 runs (42 atoms): 13 to 23 s each on 4 vCPUs (Intel Xeon), summing to 86 s.", "VASP, BEEF-vdW relaxation in a fixed cell for the elastic constants, 5 runs (42 atoms, 45 k-points): from 4.4 min (2 steps) to 42 min (8 steps) on 32 vCPUs, summing to 97 min.", "Together these used 52 vCPU-hours."]}}